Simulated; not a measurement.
{"material": "β-In₀.₂₅Ga₁.₇₅O₃/β-Ga₂O₃ on β-Ga₂O₃(001)", "family": "junctions of β-Ga₂O₃'s alloys", "design": {"substrate": "beta-Ga2O3", "face": "001", "first": "beta-In0.25Ga1.75O3", "second": "beta-Ga2O3"}, "junction": "β-In₀.₂₅Ga₁.₇₅O₃/β-Ga₂O₃ on β-Ga₂O₃(001)", "structure": "β-gallia", "substrate": "β-Ga₂O₃", "face": "(001)", "method": {"program": "dft", "version": "0.2.0 for most permittivities and relaxations of superlattices", "settings": "PAW at 520 eV. Each layer is relaxed in r²SCAN as a strained bulk crystal. Its band edges are those of a dielectric-dependent hybrid, which is PBE0 with its share of exact exchange set once to the inverse of the layer's electronic permittivity in r²SCAN. r²SCAN adds the shifts from a finer k-mesh and from spin–orbit coupling. The potentials at the atoms of an r²SCAN superlattice line up the two layers, whose middles are held while the interfaces relax, and the barriers are the mean of its two interfaces'."}, "check_against_measurements": {"summary": "The barrier for electrons was compared with 10 measured junctions of β-(Al,Ga)₂O₃ on β-Ga₂O₃ (Bhuiyan et al., 2020, 2021 and 2023; Wakabayashi et al., 2018), each a valence offset from photoemission plus measured gaps, with up to 52% Al, which was rounded to eighths. Its mean error was 0.07 eV in a value and 0.12 eV in a change between two junctions, but nine of the ten come from one laboratory and are uncertain by 0.15 to 0.2 eV, and four are on (100), which isn't offered here since its calculated value depends by up to 0.2 eV on where the alloy's cell is cut. The barrier for holes, on which the type of alignment rests, failed its check, and the face's effect, alloys with In or more Al, other substrates and the gaps are unchecked.", "properties": {"barrier for electrons": {"bar": "met", "least_change_taken_as_resolved": "0.2 eV"}}, "failed": {"barrier for holes": "an error in a change of 0.133 eV, against a bar of 0.06 and 0.125 for predicting no change"}}, "warnings": "An alloy is one small ordered cell, the interfaces are undoped, and the atoms don't vibrate. Whether a layer could be grown, or would relax its strain, separate or take another structure, is untested.", "definitions": "The barrier for electrons is the second layer's conduction edge less the first's, and that for holes is the first's valence edge less the second's. Of the four methods, the last is the result, and the only one that the check against measurements speaks of. The substrate only sets the lattice in the plane. Strain is positive under tension, against a lattice that in an alloy is interpolated linearly between calculated ones.", "barriers_from_the_first_layer_into_the_second_eV": {"r²SCAN": {"electrons": 0.145, "holes": -0.007}, "HSE06": {"electrons": 0.159, "holes": -0.004}, "dielectric-dependent hybrid": {"electrons": 0.168, "holes": 0.01}, "that hybrid with spin–orbit coupling": {"electrons": 0.168, "holes": 0.01}}, "calculated_alignment": "between straddling and staggered, as one barrier is under 0.1 eV", "layers": [{"material": "β-In₀.₂₅Ga₁.₇₅O₃", "is_an_ordered_model_of_an_alloy": true, "strains_along_the_cell_vectors_in_the_plane_percent": [-1.46, -1.52], "principal_strains_in_the_plane_percent": [-1.52, -1.46], "strain_along_the_growth_percent": 1.17, "mean_bonds_A": {"In–O": 2.132, "Ga–O": 1.998, "Ga–O in tetrahedra": 1.841}, "electronic_permittivity_r2scan": 3.8, "share_of_exact_exchange": 0.263, "orbitals_of_the_edges_r2scan": {"valence": {"O 2p": 0.981, "Ga 4p": 0.006, "Ga 3d": 0.006}, "conduction": {"O 2s": 0.312, "O 2p": 0.015, "In 5s": 0.109, "Ga 4s": 0.548, "Ga 4p": 0.015}}, "gap_eV": {"r²SCAN": 2.886, "HSE06": 4.015, "dielectric-dependent hybrid": 4.862, "that hybrid with spin–orbit coupling": 4.863}, "structure_before_relaxing_A": {"symbols": ["O", "O", "O", "O", "O", "O", "O", "O", "O", "O", "O", "O", "In", "Ga", "Ga", "Ga", "Ga", "Ga", "Ga", "Ga"], "cell": [[12.254, 0.0, 0.0], [0.0, 3.039, 0.0], [-1.362959, 0.0, 5.754953]], "positions": [[1.871985, 0.0, 0.633045], [7.998985, 1.5195, 0.633045], [5.727704, 0.0, 1.479023], [11.854704, 1.5195, 1.479023], [9.538445, 0.0, 2.514914], [3.411445, 1.5195, 2.514914], [1.352596, 0.0, 3.240038], [7.479596, 1.5195, 3.240038], [5.163338, 0.0, 4.27593], [-0.963662, 1.5195, 4.27593], [9.019057, 0.0, 5.121908], [2.892057, 1.5195, 5.121908], [7.659671, 0.0, 1.807055], [1.532671, 1.5195, 1.807055], [3.23137, 0.0, 3.947898], [9.35837, 1.5195, 3.947898], [10.871733, 0.0, 1.179765], [4.744733, 1.5195, 1.179765], [0.019308, 0.0, 4.575187], [6.146308, 1.5195, 4.575187]]}, "structure_after_relaxing_A": {"symbols": ["O", "O", "O", "O", "O", "O", "O", "O", "O", "O", "O", "O", "In", "Ga", "Ga", "Ga", "Ga", "Ga", "Ga", "Ga"], "cell": [[12.254, 0.0, 0.0], [0.0, 3.039, 0.0], [-1.348804, 0.0, 5.770142]], "positions": [[1.914232, -0.0, 0.655582], [8.081377, 1.5195, 0.494551], [5.555045, -0.0, 1.369079], [11.887179, 1.5195, 1.488186], [9.664921, 0.0, 2.616802], [3.373183, 1.5195, 2.511165], [1.341312, -0.0, 3.234414], [7.525289, 1.5195, 3.375339], [5.130381, -0.0, 4.235739], [-0.883006, 1.5195, 4.35643], [9.134903, -0.0, 5.192233], [2.839735, 1.5195, 5.059643], [7.617232, -0.0, 1.838399], [1.504669, 1.5195, 1.83345], [3.221014, 0.0, 3.899001], [9.467728, 1.5195, 4.037418], [10.899657, -0.0, 1.215373], [4.568241, 1.5195, 1.082777], [0.099043, -0.0, 4.63752], [6.109826, 1.5195, 4.568321]]}}, {"material": "β-Ga₂O₃", "is_an_ordered_model_of_an_alloy": false, "strains_along_the_cell_vectors_in_the_plane_percent": [0.0, 0.0], "principal_strains_in_the_plane_percent": [0.0, 0.0], "strain_along_the_growth_percent": -0.01, "mean_bonds_A": {"Ga–O": 1.998, "Ga–O in tetrahedra": 1.844}, "electronic_permittivity_r2scan": 3.77, "share_of_exact_exchange": 0.265, "orbitals_of_the_edges_r2scan": {"valence": {"O 2p": 0.986, "Ga 4p": 0.005, "Ga 3d": 0.007}, "conduction": {"O 2s": 0.318, "O 2p": 0.009, "Ga 4s": 0.66, "Ga 4p": 0.012}}, "gap_eV": {"r²SCAN": 3.023, "HSE06": 4.17, "dielectric-dependent hybrid": 5.04, "that hybrid with spin–orbit coupling": 5.041}, "structure_before_relaxing_A": {"symbols": ["O", "O", "O", "O", "O", "O", "O", "O", "O", "O", "O", "O", "Ga", "Ga", "Ga", "Ga", "Ga", "Ga", "Ga", "Ga"], "cell": [[12.254, 0.0, 0.0], [0.0, 3.039, 0.0], [-1.386625, 0.0, 5.641077]], "positions": [[1.869381, 0.0, 0.620518], [7.996381, 1.5195, 0.620518], [5.721621, 0.0, 1.449757], [11.848621, 1.5195, 1.449757], [9.528103, 0.0, 2.465151], [3.401103, 1.5195, 2.465151], [1.339272, 0.0, 3.175926], [7.466272, 1.5195, 3.175926], [5.145753, 0.0, 4.19132], [-0.981247, 1.5195, 4.19132], [8.997993, 0.0, 5.020559], [2.870993, 1.5195, 5.020559], [7.65224, 0.0, 1.771298], [1.52524, 1.5195, 1.771298], [3.215135, 0.0, 3.869779], [9.342135, 1.5195, 3.869779], [10.866882, 0.0, 1.156421], [4.739882, 1.5195, 1.156421], [0.000493, 0.0, 4.484656], [6.127493, 1.5195, 4.484656]]}, "structure_after_relaxing_A": {"symbols": ["O", "O", "O", "O", "O", "O", "O", "O", "O", "O", "O", "O", "Ga", "Ga", "Ga", "Ga", "Ga", "Ga", "Ga", "Ga"], "cell": [[12.254, 0.0, 0.0], [0.0, 3.039, 0.0], [-1.386338, 0.0, 5.640738]], "positions": [[1.861229, -0.0, 0.615715], [7.988229, 1.5195, 0.615715], [5.726313, -0.0, 1.445238], [11.853313, 1.5195, 1.445238], [9.524832, -0.0, 2.462098], [3.397832, 1.5195, 2.462098], [1.34283, -0.0, 3.178639], [7.46983, 1.5195, 3.178639], [5.141349, -0.0, 4.1955], [-0.985651, 1.5195, 4.1955], [9.006433, -0.0, 5.025023], [2.879433, 1.5195, 5.025023], [7.636168, -0.0, 1.773907], [1.509168, 1.5195, 1.773907], [3.231494, -0.0, 3.866831], [9.358494, 1.5195, 3.866831], [10.86025, -0.0, 1.157464], [4.73325, 1.5195, 1.157464], [0.007411, -0.0, 4.483274], [6.134411, 1.5195, 4.483274]]}}], "superlattice": {"thicknesses_A": {"β-Ga₂O₃": 14.1, "β-In₀.₂₅Ga₁.₇₅O₃": 14.4}, "atoms_held": [1, 4, 7, 10, 13, 16, 19, 21, 23, 25, 26, 28, 31, 34, 37, 39, 41, 44, 46, 48, 51, 53, 54, 56, 58, 60, 63, 66, 69, 72, 75, 78, 80, 82, 85, 88, 91, 93, 95, 98], "structure_before_relaxing_A": {"symbols": ["O", "O", "O", "O", "O", "O", "O", "O", "O", "O", "O", "O", "O", "O", "O", "O", "O", "O", "O", "O", "O", "O", "O", "O", "O", "O", "O", "O", "O", "O", "Ga", "Ga", "Ga", "Ga", "Ga", "Ga", "Ga", "Ga", "Ga", "Ga", "Ga", "Ga", "Ga", "Ga", "Ga", "Ga", "Ga", "Ga", "Ga", "Ga", "O", "O", "O", "O", "O", "O", "O", "O", "O", "O", "O", "O", "O", "O", "O", "O", "O", "O", "O", "O", "O", "O", "O", "O", "O", "O", "O", "O", "O", "O", "In", "In", "Ga", "Ga", "Ga", "Ga", "Ga", "Ga", "Ga", "Ga", "Ga", "Ga", "Ga", "Ga", "Ga", "Ga", "Ga", "Ga", "Ga", "Ga"], "cell": [[12.254, 0.0, 0.0], [0.0, 3.039, 0.0], [5.416145, 0.0, 28.5272]], "positions": [[1.861229, 0.0, 0.615715], [12.728891, 0.0, 6.256453], [11.342553, 0.0, 11.897191], [7.988229, 1.5195, 0.615715], [6.601891, 1.5195, 6.256453], [5.215553, 1.5195, 11.897191], [5.726313, 0.0, 1.445238], [4.339975, 0.0, 7.085976], [2.953637, 0.0, 12.726714], [11.853313, 1.5195, 1.445238], [10.466975, 1.5195, 7.085976], [9.080637, 1.5195, 12.726714], [9.524832, 0.0, 2.462098], [8.138494, 0.0, 8.102836], [6.752156, 0.0, 13.743574], [3.397832, 1.5195, 2.462098], [2.011494, 1.5195, 8.102836], [12.879156, 1.5195, 13.743574], [1.34283, 0.0, 3.178639], [12.210492, 0.0, 8.819377], [7.46983, 1.5195, 3.178639], [6.083492, 1.5195, 8.819377], [5.141349, 0.0, 4.1955], [3.755011, 0.0, 9.836238], [11.268349, 1.5195, 4.1955], [9.882011, 1.5195, 9.836238], [9.006433, 0.0, 5.025023], [7.620095, 0.0, 10.665761], [2.879433, 1.5195, 5.025023], [13.747095, 1.5195, 10.665761], [7.636168, 0.0, 1.773907], [6.24983, 0.0, 7.414645], [4.863492, 0.0, 13.055383], [1.509168, 1.5195, 1.773907], [12.37683, 1.5195, 7.414645], [10.990492, 1.5195, 13.055383], [3.231494, 0.0, 3.866831], [1.845156, 0.0, 9.507569], [9.358494, 1.5195, 3.866831], [7.972156, 1.5195, 9.507569], [10.86025, 0.0, 1.157464], [9.473912, 0.0, 6.798202], [8.087574, 0.0, 12.43894], [4.73325, 1.5195, 1.157464], [3.346912, 1.5195, 6.798202], [14.214574, 1.5195, 12.43894], [12.261411, 0.0, 4.483274], [10.875073, 0.0, 10.124012], [6.134411, 1.5195, 4.483274], [4.748073, 1.5195, 10.124012], [10.027985, 0.0, 17.642498], [8.679181, 0.0, 23.41264], [3.94113, 1.5195, 17.481467], [14.846326, 1.5195, 23.251609], [13.668798, 0.0, 18.355995], [12.319994, 0.0, 24.126137], [7.746932, 1.5195, 18.475102], [6.398128, 1.5195, 24.245244], [5.524674, 0.0, 19.603718], [16.42987, 0.0, 25.37386], [11.486936, 1.5195, 19.498081], [10.138132, 1.5195, 25.268223], [10.803869, 0.0, 14.451188], [9.455065, 0.0, 20.22133], [8.106261, 0.0, 25.991472], [4.733846, 1.5195, 14.592113], [15.639042, 1.5195, 20.362255], [14.290238, 1.5195, 26.132397], [14.592938, 0.0, 15.452513], [13.244134, 0.0, 21.222655], [11.89533, 0.0, 26.992797], [8.579551, 1.5195, 15.573204], [7.230747, 1.5195, 21.343346], [5.881943, 1.5195, 27.113488], [6.34346, 0.0, 16.409007], [4.994656, 0.0, 22.179149], [15.899852, 0.0, 27.949291], [12.302292, 1.5195, 16.276417], [10.953488, 1.5195, 22.046559], [9.604684, 1.5195, 27.816701], [15.730985, 0.0, 18.825315], [14.382181, 0.0, 24.595457], [9.618422, 1.5195, 18.820366], [8.269618, 1.5195, 24.590508], [12.683571, 0.0, 15.115775], [11.334767, 0.0, 20.885917], [9.985963, 0.0, 26.656059], [6.676285, 1.5195, 15.254192], [5.327481, 1.5195, 21.024334], [16.232677, 1.5195, 26.794476], [6.75941, 0.0, 18.202289], [5.410606, 0.0, 23.972431], [12.681994, 1.5195, 18.069693], [11.33319, 1.5195, 23.839835], [9.5616, 0.0, 15.854294], [8.212796, 0.0, 21.624436], [6.863992, 0.0, 27.394578], [3.318383, 1.5195, 15.785095], [14.223579, 1.5195, 21.555237], [12.874775, 1.5195, 27.325379]]}, "structure_after_relaxing_A": {"symbols": ["O", "O", "O", "O", "O", "O", "O", "O", "O", "O", "O", "O", "O", "O", "O", "O", "O", "O", "O", "O", "O", "O", "O", "O", "O", "O", "O", "O", "O", "O", "Ga", "Ga", "Ga", "Ga", "Ga", "Ga", "Ga", "Ga", "Ga", "Ga", "Ga", "Ga", "Ga", "Ga", "Ga", "Ga", "Ga", "Ga", "Ga", "Ga", "O", "O", "O", "O", "O", "O", "O", "O", "O", "O", "O", "O", "O", "O", "O", "O", "O", "O", "O", "O", "O", "O", "O", "O", "O", "O", "O", "O", "O", "O", "In", "In", "Ga", "Ga", "Ga", "Ga", "Ga", "Ga", "Ga", "Ga", "Ga", "Ga", "Ga", "Ga", "Ga", "Ga", "Ga", "Ga", "Ga", "Ga"], "cell": [[12.254, 0.0, 0.0], [0.0, 3.039, 0.0], [5.416145, 0.0, 28.5272]], "positions": [[1.883503, 0.0, 0.610601], [12.728891, 0.0, 6.256453], [11.334305, -0.0, 11.905537], [7.962921, 1.5195, 0.616674], [6.601891, 1.5195, 6.256453], [5.231784, 1.5195, 11.913245], [5.712967, 0.0, 1.408258], [4.339975, 0.0, 7.085976], [2.972678, -0.0, 12.746038], [11.863935, 1.5195, 1.454272], [10.466975, 1.5195, 7.085976], [9.072827, 1.5195, 12.737471], [9.520534, 0.0, 2.45521], [8.138494, 0.0, 8.102836], [6.773469, -0.0, 13.793859], [3.403144, 1.5195, 2.453527], [2.011494, 1.5195, 8.102836], [12.88401, 1.5195, 13.741303], [1.346245, 0.0, 3.177801], [12.210492, 0.0, 8.819377], [7.465723, 1.5195, 3.174646], [6.083492, 1.5195, 8.819377], [5.144963, 0.0, 4.185107], [3.755011, 0.0, 9.836238], [11.267392, 1.5195, 4.193012], [9.882011, 1.5195, 9.836238], [9.006433, 0.0, 5.025023], [7.622659, -0.0, 10.673129], [2.879433, 1.5195, 5.025023], [13.756742, 1.5195, 10.671507], [7.621875, -0.0, 1.77961], [6.24983, 0.0, 7.414645], [4.892867, 0.0, 13.087091], [1.518292, 1.5195, 1.770007], [12.37683, 1.5195, 7.414645], [10.978251, 1.5195, 13.068654], [3.233406, 0.0, 3.864747], [1.845156, 0.0, 9.507569], [9.359155, 1.5195, 3.866445], [7.972156, 1.5195, 9.507569], [10.872083, 0.0, 1.164367], [9.473912, 0.0, 6.798202], [8.081858, -0.0, 12.456219], [4.713754, 1.5195, 1.120212], [3.346912, 1.5195, 6.798202], [14.230143, 1.5195, 12.445542], [12.261411, 0.0, 4.483274], [10.873915, -0.0, 10.131882], [6.134411, 1.5195, 4.483274], [4.751869, 1.5195, 10.138438], [10.009363, -0.0, 17.633971], [8.679181, 0.0, 23.41264], [3.956633, 1.5195, 17.473984], [14.846326, 1.5195, 23.251609], [13.668798, 0.0, 18.355995], [12.31483, -0.0, 24.123426], [7.746932, 1.5195, 18.475102], [6.403156, 1.5195, 24.257869], [5.524674, 0.0, 19.603718], [16.416393, 0.0, 25.357376], [11.486936, 1.5195, 19.498081], [10.14709, 1.5195, 25.281731], [10.81741, 0.0, 14.467323], [9.455065, 0.0, 20.22133], [8.126646, 0.0, 26.008165], [4.727543, 1.5195, 14.488616], [15.639042, 1.5195, 20.362255], [14.276609, 1.5195, 26.144712], [14.607124, -0.0, 15.496591], [13.244134, 0.0, 21.222655], [11.930217, 0.0, 27.007199], [8.54638, 1.5195, 15.545576], [7.230747, 1.5195, 21.343346], [5.854683, 1.5195, 27.086885], [6.317925, 0.0, 16.392607], [4.994656, 0.0, 22.179149], [15.851233, -0.0, 27.913806], [12.299264, 1.5195, 16.284983], [10.953488, 1.5195, 22.046559], [9.681584, 1.5195, 27.861068], [15.730985, 0.0, 18.825315], [14.365155, -0.0, 24.595829], [9.618422, 1.5195, 18.820366], [8.282819, 1.5195, 24.594121], [12.703753, 0.0, 15.138026], [11.334767, 0.0, 20.885917], [10.01381, 0.0, 26.683062], [6.626159, 1.5195, 15.223146], [5.327481, 1.5195, 21.024334], [16.211383, 1.5195, 26.762406], [6.753661, 0.0, 18.188695], [5.410606, 0.0, 23.972431], [12.687706, 1.5195, 18.071242], [11.33319, 1.5195, 23.839835], [9.53775, -0.0, 15.844667], [8.212796, 0.0, 21.624436], [6.839945, 0.0, 27.358562], [3.361229, 1.5195, 15.754882], [14.223579, 1.5195, 21.555237], [12.892073, 1.5195, 27.385596]]}}, "run_times": ["r²SCAN relaxation of a strained layer in the DFT code, 2 runs (20 atoms): 25 to 48 s each on 16 vCPUs (AMD EPYC).", "r²SCAN bands and permittivity of a strained layer in the DFT code, 2 runs (20 atoms): 334 to 403 s each on 16 vCPUs (AMD EPYC).", "r²SCAN, HSE06, dielectric-dependent hybrid and spin–orbit levels of a strained layer in the DFT code, 2 runs (20 atoms): 135 to 144 s each on 16 vCPUs (Intel Xeon).", "r²SCAN relaxation of the superlattice (100 atoms): 460 s on 16 vCPUs (AMD EPYC)."]}